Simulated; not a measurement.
{"formula": "Rh2IrSn4", "space_group": "C2/m", "property": "Mössbauer parameters", "of": {"nucleus": "193Ir"}, "method": {"name": "r²SCAN", "program": "dft", "known_error": "These runs use's own PAW data, which differ from the ground state's."}, "notes": ["Spin–orbit coupling is left out, which can move the gradients at and beside Ir and Sn. In our tests it moved some heavy elements' by next to nothing, and Bi's in Bi₂Se₃ by over half."], "structure": {"cell": {"a": 13.053, "b": 3.894, "c": 6.302, "beta": 113.06}, "sites": [["Rh", "4i", 0.2451, 0, 0.3024], ["Ir", "2a", 0, 0, 0], ["Sn", "4i", 0.1555, 0, 0.8281], ["Sn", "4i", 0.403, 0, 0.7069]], "relaxed_in": "r²SCAN", "starting_structure": "a calculated one from the Alexandria database"}, "values": {"sites": {"Ir": {"isomer_shift_mm_per_s": -0.26, "quadrupole_splitting_mm_per_s": 1.88, "Vzz_1e21_V_per_m2": 12.1, "asymmetry": 0.22, "Vzz_axis": "along b"}}}, "ground_state": {"method": "r²SCAN", "program": "dft", "energy_above_hull_meV_per_atom": 48, "magnetic_order": "none"}, "notes_on_the_results": {"notes": ["The parameters are for atoms at rest. Velocities are for the γ ray of 73 keV. The splitting has the sign of eQVzz, for the ground level's tabulated quadrupole moment Q of +751 mb (Stone, IAEA, INDC(NDS)-0833, 2021).", "By Löwdin's projections in the DFT code, Ir's d orbitals hold 8.22 electrons, and dxy + dx²−y² − (dxz + dyz)/2 − dz² is −0.13, with z along the axis of Vzz. These counts move charge from anions to cations, so they compare only between sites with like neighbours, and to about 0.03 electron. A positive imbalance makes Vzz more positive, but uneven p orbitals, which aren't counted, often outweigh it.", "The isomer shift is against Ir metal, from the density at the nucleus by a straight line that is fitted to the measured shifts of 7 sites. So few sites make the known error itself unsure, and five of them are complex ions, which we calculated in salts of our own choice."]}, "run_times": {"this_property": ["r²SCAN single point with electric field gradients (7 atoms, 3,000 k-points): 34 s on 16 vCPUs (Intel Xeon).", "r²SCAN single point with electric field gradients on a coarser k-mesh as a check (7 atoms, 1,280 k-points): 2.6 min on 4 vCPUs (Intel Xeon).", "r²SCAN single point (7 atoms, 640 k-points): 14 s on 16 vCPUs (AMD EPYC).", "Together these used 23 vCPU-minutes."]}}